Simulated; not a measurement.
{"formula": "CsDyCdSe3", "space_group": "Cmcm", "property": "the gap and the moments in HISS, a hybrid with two range separations", "method": {"name": "a middle-range hybrid, starting from the crystal as relaxed in r²SCAN+rVV10", "program": "dft", "run_in": "HISS", "in_general": "HISS has exact exchange only at middle range (Lucero et al., 2012). Spin–orbit coupling and zero-point motion are left out. Allowing for those, in our tests it usually beat HSE06 in main-group semiconductors above 1.5 eV (tetrahedral ones mostly within 0.3), copper and silver halides, and wide-gap ionic crystals, though there it stays too narrow. Narrower gaps were too wide, and transition-metal oxides' by up to 3 eV. The DFT code gives the levels and the moments, and our own scripts find the band edges among them.", "caveats": ["The 4f electrons of Dy are held in the core, so these bands lack their levels, some of which may really lie inside a gap.", "The authors of HISS fitted its three parameters partly to the band gaps of a small set of solids, and this crystal may have been among them.", "Our PAW files hold the 4f electrons of Dy in the core, as those of a trivalent ion, so its 4f moments and levels are left out unless a method treats that shell by name."]}, "notes": ["The DFT code calculated the crystal as relaxed in r²SCAN+rVV10, with no atom moved, in HISS, which has exact exchange only at middle range, on PBE: at most 36%, where two electrons are 0.8 Å apart, and none where they meet or are far apart.", "The 4f electrons of Dy are held in the core, so these bands lack their levels, some of which may really lie inside a gap."], "structure": {"cell": {"a": 4.239, "b": 15.825, "c": 11.058}, "sites": [["Cs", "4c", 0, 0.257, 0.25], ["Dy", "4a", 0, 0, 0], ["Cd", "4c", 0, 0.543, 0.25], ["Se", "4c", 0, 0.9407, 0.25], ["Se", "8f", 0, 0.3792, 0.5439]], "relaxed_in": "r²SCAN+rVV10", "starting_structure": "a measured one from the Crystallography Open Database"}, "values": {"band_gap_by_HISS_in_eV": 3.47, "excess_of_the_least_direct_gap_over_the_band_gap_by_HISS_in_eV": 0.05}, "notes_on_the_results": {"notes": ["Band gap (HISS): 3.47 eV, indirect, from Γ to the zone-boundary point k = (0, 1, 0). The least direct gap is 3.53 eV, at Γ. r²SCAN+rVV10's own gap is 2.63 eV, and its least direct gap is 2.66 eV. Here k is in the reciprocal axes of the conventional cell."]}, "run_times": {"this_calculation": ["HISS single point with band energies (12 atoms, 24 k-points, bands at 3 k-points): 3.2 min on 16 vCPUs (Intel Xeon)."]}}